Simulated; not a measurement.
{"property": "binding of a point defect to a dislocation", "host": "Ge", "host_structure": "diamond-cubic", "dislocation": "90° Shockley partial", "burgers_vector": "1/6⟨112⟩, 2.32 Å long", "line": "⟨110⟩", "glide_plane": "{111}", "form": "glide set, with the double-period reconstruction", "defect": "Fe in place of Ge", "series": ["Substitutes for Ge, and its vacancy, at the 90° Shockley partial (double period) in Ge, by defect", "Fe in place of Ge at the dislocations of Ge, by dislocation", "Substitutional Fe at the 90° Shockley partial (double period) in diamond-cubic elements, by host"], "definition": "The defect's energy in the perfect crystal less that at its best place found at the core, each over the same cell without it, so that a positive value means attraction. The defect is defined by the atoms added and removed, and may take any shape. The main value has the Fermi level at the middle of each method's own gap, and on each side the charge that HSE06 makes stable there, among those found. The cores' own bands keep their filling.", "cell": "A periodic cell of 576 atoms, 16.1 Å long along the line, has two straight dislocations of opposite sign, joined by a ribbon of intrinsic stacking fault. Each lies 20 Å from the nearest other, and the cell was strained to cancel its mean stress, except along the line. One dislocation takes the defect.", "method": "Plane-wave PAW DFT in our DFT code, at 0 K, with no vibrations or spin–orbit coupling. Every run has a cutoff of 330 eV (the middle of its fade, and below the program's default for many elements), with our DFT code's larger frozen core for Ge, and Gaussian smearing of 0.01 eV. r²SCAN relaxed the structures, at its own lattice. The values in HSE06 and a dielectric-dependent r²SCAN hybrid (5.6% exact exchange, which is 1/ε∞ in r²SCAN) are single points on those. Each supercell's energy follows our DFT code's search for lower electronic states, magnetic ones included. The reference is a perfect supercell of 576 atoms with the same length along the line. Forces are under 0.02 eV/Å, at the k-point (¼, ¼, ¼). Charged cells have Kumagai and Oba's correction, with r²SCAN's static permittivity (a mean of 17.7), and the two cells are aligned by the potential at the atoms farthest from the cores. A charge counts only where our own test finds its carriers bound to the defect, and not spread through the cell or along a core. A carrier that only a hybrid's own relaxation would trap is missed.", "search": "At the core the learned potential PET-OMat made 79 relaxations, from unlike sites and from random leaps. At each charge of the main search another learned potential relaxed 59 starts. DFT relaxed 21 structures: the lowest of those and some sites picked for their strain or bonding, and at other charges its own lowest and some with a bond opened. The perfect crystal was searched likewise, with 5 in DFT.", "known_errors": "This kind of calculation missed its small check against measurements. In Si, r²SCAN binds neutral O 44% and neutral B 90% more strongly than measured, and neutral Au 53% more weakly, though measurements average over sites. A weaker check of sites, mostly against images of nitride alloys, passed with 9 of 10: in eight cases in GaN, AlN and diamond (four from one experiment) r²SCAN puts the solute on the observed side of the core, as its size alone would, and in GaN it picks the dislocation that gathers more Al, but not the one that gathers more Mg. Binding energies in other hosts, and the charge levels, are unchecked. In 15 repeats, a cell with 1.8 times the atoms changed r²SCAN's binding by 0.025 eV (3%) on average, and by up to 0.08 eV (20%) for a charged dopant in GaAs. In 5, a longer line changed it by 0.016 eV (1%) on average. In 29 random cases, two searches from different seeds, one twice as wide and neither with exchanges of atoms, gave main values within 0.05 eV in 25. For a vacancy and an interstitial in SiC they differed by 0.6 and 0.7 eV (19 and 66%). In 6 cases the energy at some charge differed by over 0.1 eV, so the other charges and the levels are less sure. On 67 bindings in 14 semiconductors, r²SCAN in VASP differed by 0.024 eV (2%) on average, and at most by 0.18 eV (43%), for Cu in InP. That leaves out five in which VASP ended in another spin state, and those in which it gave no value. In 58 tests of r²SCAN, PBEsol and RPBE on small cells, these settings gave forces within 0.5% of those at 600 eV with the default cores.", "doubts": ["Some of these results are doubtful; see the notes after them."], "charge": {"at_the_core": -1, "in_the_perfect_crystal": -1}, "binding_energy_eV": {"r²SCAN": 0.71, "HSE06": 0.77, "dielectric-dependent r²SCAN hybrid": 0.66}, "agreement": "All find attraction. They span 0.11 eV, or 15% of their mean size.", "by_charge": {"+2": {"r²SCAN at the core": "leaves holes in a band", "r²SCAN in the perfect crystal": "leaves holes in a band"}, "0": {"r²SCAN at the core": "4 Ge at 2.38–2.48 Å, 2.0 μB, and metastable, as freeing carriers to a band gains 0.15 eV", "r²SCAN in the perfect crystal": "4 Ge at 2.41–2.42 Å, 4.0 μB"}, "−1": {"r²SCAN at the core": "5 Ge at 2.29–2.85 Å, 3.0 μB", "r²SCAN in the perfect crystal": "4 Ge at 2.41 Å, 5.0 μB", "binding_eV": {"r²SCAN": 0.71, "HSE06": 0.77}}, "−2": {"r²SCAN at the core": "5 Ge at 2.25–2.78 Å, 2.0 μB, but not stable while the clean core is neutral, so the core itself may hold these carriers", "r²SCAN in the perfect crystal": "4 Ge at 2.37–2.38 Å, 4.0 μB, and metastable, as freeing carriers to a band gains 0.13 eV"}}, "charge_levels": {"about": "Transitions between the charges that count, in eV above the perfect crystal's valence edge, so with no shallow, hydrogen-like ones. HSE06 has only the charges that r²SCAN makes stable in or near its gap, at the core or in the crystal. The core's are given only within the window in which the clean core stays neutral, as judged by the clean array's bands and by opening a bond to trap two carriers.", "r²SCAN": {"crystal's_gap": 0.34, "in_the_perfect_crystal": {"0/−1": 0.04}, "window": [0.02, 0.24], "at_the_core": "none found", "binding_eV_with_the_Fermi_level_at_the_window's_ends": [0.69, 0.71]}, "HSE06": {"crystal's_gap": 0.77, "in_the_perfect_crystal": {"0/−1": 0.05, "−1/−2": 0.5}, "window": [0.04, 0.61], "at_the_core": "none found", "binding_eV_with_the_Fermi_level_at_the_window's_ends": [0.75, 0.66]}}, "by_place": {"about": "r²SCAN's binding at each unlike place that it relaxed, with the charge 0 there and in the perfect crystal. It leaves out 5 where the defect didn't hold that charge or the other dislocation changed, which may be lower.", "columns": ["x from the core's middle (Å)", "y", "the clean site's volume (% over the crystal's)", "nearest atoms", "binding (eV)"], "rows": [[0.9, -0.6, 1.5, "4 Ge at 2.38–2.48 Å, with 2 μB, for 4 in the crystal", 0.52], [0.9, -0.6, 0.6, "4 Ge at 2.36–2.45 Å, with 2 μB, for 4 in the crystal", 0.5], [-0.6, -0.6, 1.5, "4 Ge at 2.37–2.45 Å, with 2 μB, for 4 in the crystal", 0.46], [-2.2, -3.9, -5.8, "4 Ge at 2.36–2.39 Å", -0.08]]}, "structures_in_r²SCAN": {"about": "Of the main states. Atoms are given in Å from the guest, with z along the line, and at the core y normal to {111}. The crystal's nearest neighbours are 2.46 Å apart. A Löwdin charge depends on its basis, and suits only a comparison of the two places.", "clean_core": {"period_ang": 8.03, "in_8.03_ang_of_line": {"rings_of_3_4_5_or_7_atoms": {"5": 4, "7": 8}, "atoms_without_their_four_usual_neighbours": {}}, "shortest_and_longest_bonds_ang": {"Ge–Ge": [2.4, 2.58]}, "least_and_greatest_bond_angle_deg": [94, 134]}, "at_the_core": {"ang_from_the_core's_middle": 0.4, "side": "level with its middle", "clean_site's_Voronoi_volume_percent_over_the_crystal's": 2.6, "clean_site's_neighbours": {"Ge": 4}, "electron's_potential_energy_at_the_clean_site_over_the_far_atoms'_eV": 0.01, "nearest_atoms": "5 Ge at 2.29–2.85 Å", "ang_off_its_site": 0.6, "host_atoms_that_moved_over_0.3_bonds": 0, "Lowdin_charge_e": 0.83, "moment_added_to_the_cell_muB": 3.0, "guest's_Hirshfeld_moment_muB": 2.81, "charge_correction_eV": 0.04, "atoms": ["Fe 0.00 0.00 0.00", "Ge -0.19 -0.86 -2.12", "Ge 0.47 -0.75 2.25", "Ge -0.22 2.41 -0.35", "Ge 2.43 -0.74 -0.48", "Ge -2.72 -0.70 -0.47", "Ge -0.10 -3.13 1.72", "Ge 2.13 3.37 -0.42", "Ge -1.44 3.39 1.59", "Ge -0.12 -3.28 -2.36", "Ge 3.83 0.13 1.40", "Ge -0.93 0.13 4.02", "Ge 0.92 -4.08 -0.31", "Ge -0.89 0.18 -4.22", "Ge -4.10 0.17 1.47", "Ge -1.45 3.42 -2.29", "Ge 3.57 0.08 -2.53", "Ge 2.74 -0.84 3.34"]}, "in_the_perfect_crystal": {"nearest_atoms": "4 Ge at 2.41 Å", "ang_off_its_site": 0.01, "host_atoms_that_moved_over_0.3_bonds": 0, "Lowdin_charge_e": 1.01, "moment_added_to_the_cell_muB": 5.0, "guest's_Hirshfeld_moment_muB": 3.52, "charge_correction_eV": 0.04, "atoms": ["Fe 0.00 0.00 0.00", "Ge 1.14 -0.80 1.97", "Ge 1.14 -0.80 -1.96", "Ge -2.27 -0.80 0.00", "Ge 0.00 2.41 0.00", "Ge 0.02 -0.01 -4.00", "Ge 0.02 -0.01 4.00", "Ge -3.48 -0.01 -1.99", "Ge -1.14 3.28 -1.99", "Ge -2.33 -3.26 0.00", "Ge -3.48 -0.01 1.99", "Ge 1.17 -3.26 -2.02", "Ge 1.17 -3.26 2.02", "Ge -1.14 3.29 1.99", "Ge 3.47 -0.01 -2.02", "Ge 3.46 -0.01 2.02", "Ge 2.30 3.29 0.00"]}}, "notes_on_the_results": {"doubts": ["Our DFT code warned of gap_may_close in HSE06 and the dielectric-dependent r²SCAN hybrid."]}, "run_times": ["r²SCAN relaxation of the host alone in the dipole's cell, with a search for lower electronic states, in our DFT code (576 atoms): 376 s on 32 vCPUs (AMD EPYC).", "a search of a defect's sites and shapes, with the learned potential PET-OMat, 2 runs (576 atoms): 222 to 233 s each on 16 vCPUs (AMD EPYC).", "r²SCAN relaxation of the defect in the dipole's cell, with a search for lower electronic states, in our DFT code, 21 runs (576 atoms): 61 to 203 s each on one H100.", "relaxations with a learned potential, and not DFT, 8 runs (576 atoms): 5 to 11 s each on one shared H100.", "r²SCAN relaxation of the host after the guest has left, in the dipole's cell, with a search for lower electronic states, in our DFT code (576 atoms): 28 s on one H100.", "HSE06 single point of the defect in the dipole's cell, with a search for lower electronic states, in our DFT code, 3 runs (576 atoms): 210 to 273 s each on one H100.", "HSE06 single point of the host alone in the dipole's cell, with a search for lower electronic states, in our DFT code (576 atoms): 48 s on one H200.", "r²SCAN relaxation of carriers that the clean core traps, in the dipole's cell, with a search for lower electronic states, in our DFT code, 2 runs (576 atoms): 417 to 443 s each on 32 vCPUs (AMD EPYC).", "dielectric-dependent r²SCAN hybrid single point of the defect in the dipole's cell, with a search for lower electronic states, in our DFT code (576 atoms): 153 s on one H100.", "dielectric-dependent r²SCAN hybrid single point of the host alone in the dipole's cell, with a search for lower electronic states, in our DFT code (576 atoms): 61 s on one H200.", "r²SCAN relaxation of the host alone in the perfect supercell, with a search for lower electronic states, in our DFT code (576 atoms): 359 s on 32 vCPUs (AMD EPYC).", "r²SCAN relaxation of the defect in the perfect supercell, with a search for lower electronic states, in our DFT code, 5 runs (576 atoms): 58 to 198 s each on one H100.", "HSE06 single point of the defect in the perfect supercell, with a search for lower electronic states, in our DFT code, 3 runs (576 atoms): 164 to 348 s each on one H100.", "HSE06 single point of the host alone in the perfect supercell, with a search for lower electronic states, in our DFT code (576 atoms): 46 s on one H200.", "dielectric-dependent r²SCAN hybrid single point of the defect in the perfect supercell, with a search for lower electronic states, in our DFT code (576 atoms): 175 s on one H100.", "dielectric-dependent r²SCAN hybrid single point of the host alone in the perfect supercell, with a search for lower electronic states, in our DFT code (576 atoms): 62 s on one H200."]}